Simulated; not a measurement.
{"formula": "GaVO4", "space_group": "I-4", "property": "band gap under pressure", "method": {"name": "r²SCAN, from cells of slightly less and more volume with the shape and atoms relaxed, at 0 K", "program": "dft", "known_error": "In our tests of r²SCAN on nine mostly stiff crystals without moments, the gap's dE/d ln V was on average 1.0 eV from the measured one and its dE/dP 7 meV per GPa, though a soft crystal's error per GPa can be many times that."}, "notes": ["The remaining notes are on the crystal's structure and ground state.", "In our tests on thirteen oxides of pentavalent V, the gap in r²SCAN was from 13% narrower than the measured one to 30% wider, and more often wider."], "structure": {"cell": {"a": 5.391, "c": 8.034}, "sites": [["Ga", "2a", 0, 0, 0], ["V", "2c", 0, 0.5, 0.25], ["O", "8g", 0.0981, 0.2597, 0.1292]], "relaxed_in": "r²SCAN", "starting_structure": "a calculated one, made by putting other elements into a structure from the Materials Project or the Crystallography Open Database and relaxing it with the learned potential PET-OMat"}, "values": {"gap_slope_with_pressure_meV_per_GPa": -160, "gap_slope_with_log_volume_eV": 1.33, "least_direct_gap_slope_with_log_volume_eV": 2.06, "hydrostatic_bulk_modulus_GPa": 8.3}, "ground_state": {"method": "r²SCAN", "program": "dft", "energy_above_hull_meV_per_atom": 37, "band_gap_eV": 3.78, "magnetic_order": "none"}, "notes_on_the_results": {"notes": ["With 2% less and more volume (steps of 0.02 in ln V), and the shape and atoms relaxed, the pressure changes by +0.16 and −0.17 GPa, which is a bulk modulus of 8.3 GPa. Each 1% of volume changes a by 0.47% and c by 0.06%.", "The r²SCAN gap changes by −23 meV when squeezed and by +30 meV when stretched, so dE/d ln V is 1.33 eV and dE/dP is −159.7 meV per GPa.", "The least direct gap changes by −38 meV when squeezed and by +44 meV when stretched, so its dE/d ln V is 2.06 eV and its dE/dP is −246.9 meV per GPa.", "The remaining notes are on the crystal's structure and ground state.", "The crystal lies 37 meV per atom above another structure of this formula, one built by analogy with a form of InVO₄, in space group Cmcm."]}, "run_times": {"this_property": ["r²SCAN relaxation in a fixed cell, 5 runs (6 atoms, 300 k-points): from 11 s (1 step) to 20 s (5 steps) on 4 vCPUs (AMD EPYC), summing to 81 s.", "r²SCAN single point with band energies, 3 runs (6 atoms, 75 k-points): from 8 s (bands at 42 k-points) to 8 s (bands at 36 k-points) on 4 vCPUs (AMD EPYC), summing to 24 s.", "Together these used 7.0 vCPU-minutes."]}}